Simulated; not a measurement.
{"series": "Ions by the loss of H from IrH(CO)ₙ, in the gas", "what_changes": "the number of CO ligands, n", "about": "These values are gathered from the members' own records, and the series may have further members that aren't given here. A pair of members is compared in the methods that have both. The methods disagree on it if two put it in opposite orders, each by more than any stated margin, and it's otherwise too close to tell if one is within that margin. Signs are counted likewise. A percentage is null where the mean size is within the margin. Agreement between methods doesn't show that they're right.", "quantities": [{"quantity": "the threshold at 0 K of dissociative attachment, with the electron on what is lost, in eV", "methods_and_checks": ["A threshold is the least energy that an electron has to bring for the parts at rest, with no barrier or resonance calculated, and a negative one means that the step gives out energy. Single points in PySCF, in a triple-zeta basis with diffuse functions (quadruple zeta for CCSD(T)), on ωB97X-D3(BJ) structures, with a shared spin–orbit shift and, unless the value is vertical, zero-point energy. A member may never have been made. Each ion has the lowest form that any start reached. Other isomers weren't searched for, and may lie lower. Thresholds of attachment aren't checked against measurements."], "members": [{"member": "e⁻ + IrH → Ir + H⁻", "note": "The spin–orbit shift, which is only rough for a transition metal's ions, is 0.21 eV for this value.", "ωB97M-V": 2.27, "PBE0-D3(BJ)": 2.38, "r²SCAN-D4": 2.45, "B2GP-PLYP-D3(BJ)": 2.44, "CCSD(T)": 2.34}, {"member": "e⁻ + IrH(CO) → Ir(CO) + H⁻", "note": "The spin–orbit shift, which is only rough for a transition metal's ions, is 0.31 eV for this value.", "ωB97M-V": 1.87, "PBE0-D3(BJ)": 2.11, "r²SCAN-D4": 2.12, "B2GP-PLYP-D3(BJ)": 2.2, "CCSD(T)": 2.09}, {"member": "e⁻ + IrH(CO)2 → Ir(CO)2 + H⁻", "note": "The spin–orbit shift, which is only rough for a transition metal's ions, is 0.30 eV for this value.", "ωB97M-V": 1.9, "PBE0-D3(BJ)": 2.18, "r²SCAN-D4": 2.23, "B2GP-PLYP-D3(BJ)": 2.25, "CCSD(T)": 2.12}, {"member": "e⁻ + IrH(CO)3 → Ir(CO)3 + H⁻", "ωB97M-V": 2.65, "PBE0-D3(BJ)": 2.66, "r²SCAN-D4": 2.57, "B2GP-PLYP-D3(BJ)": 2.79, "CCSD(T)": 2.68}, {"member": "e⁻ + IrH(CO)4 → Ir(CO)4 + H⁻", "ωB97M-V": 2.45, "PBE0-D3(BJ)": 2.42, "r²SCAN-D4": 2.35, "B2GP-PLYP-D3(BJ)": 2.62}], "agreement": {"margin": 0.05, "all methods": {"on_each_member's_sign": {"agree": 5, "disagree": 0}, "on_each_pair's_order": {"agree": 8, "disagree": 1, "too_close_to_tell": 1}}, "PBE0-D3(BJ) against ωB97M-V": {"on_each_member's_sign": {"agree": 5, "disagree": 0}, "on_each_pair's_order": {"agree": 8, "disagree": 0, "too_close_to_tell": 2}, "mean_difference": 0.122, "mean_absolute_difference_as_percent_of_the_mean_size": 6.0, "mean_absolute_difference_in_changes_between_members_as_percent_of_their_mean_size": 40.3}, "r²SCAN-D4 against ωB97M-V": {"on_each_member's_sign": {"agree": 5, "disagree": 0}, "on_each_pair's_order": {"agree": 8, "disagree": 1, "too_close_to_tell": 1}, "mean_difference": 0.116, "mean_absolute_difference_as_percent_of_the_mean_size": 8.4, "mean_absolute_difference_in_changes_between_members_as_percent_of_their_mean_size": 56.4}, "B2GP-PLYP-D3(BJ) against ωB97M-V": {"on_each_member's_sign": {"agree": 5, "disagree": 0}, "on_each_pair's_order": {"agree": 9, "disagree": 0, "too_close_to_tell": 1}, "mean_difference": 0.232, "mean_absolute_difference_as_percent_of_the_mean_size": 10.4, "mean_absolute_difference_in_changes_between_members_as_percent_of_their_mean_size": 27.5}, "CCSD(T) against ωB97M-V": {"on_each_member's_sign": {"agree": 4, "disagree": 0}, "on_each_pair's_order": {"agree": 5, "disagree": 0, "too_close_to_tell": 1}, "mean_difference": 0.135, "mean_absolute_difference_as_percent_of_the_mean_size": 6.2, "mean_absolute_difference_in_changes_between_members_as_percent_of_their_mean_size": 26.6}}}, {"quantity": "the threshold at 0 K of dissociative ionisation, in eV", "methods_and_checks": ["A threshold is the least energy that an electron has to bring for the parts at rest, with no barrier or resonance calculated, and a negative one means that the step gives out energy. Single points in PySCF, in a triple-zeta basis with diffuse functions (quadruple zeta for CCSD(T)), on ωB97X-D3(BJ) structures, with a shared spin–orbit shift and, unless the value is vertical, zero-point energy. A member may never have been made. Each ion has the lowest form that any start reached. Other isomers weren't searched for, and may lie lower. The check that follows covers only the members that are marked as within it. On 16 measured thresholds of dissociative ionisation (of halomethanes, three hydrides and three carbonyls), ωB97M-V is off by a mean of 0.25 eV (2.1%), which passes the limit of 3% that was set beforehand, as do its trends."], "members": [{"member": "e⁻ + IrH → Ir⁺ + H + 2 e⁻", "note": "The methods disagree on the spin of Ir⁺: the triplet is lower in ωB97M-V, by up to 0.13 eV. The relaxed Ir⁺ is taken as the quintet in every method. The spin–orbit shift, which is only rough for a transition metal's ions, is 0.15 eV for this value.", "ωB97M-V": 11.89, "PBE0-D3(BJ)": 11.82, "r²SCAN-D4": 11.97, "B2GP-PLYP-D3(BJ)": 11.76, "CCSD(T)": 11.73}, {"member": "e⁻ + IrH(CO) → Ir(CO)⁺ + H + 2 e⁻", "note": "ωB97M-V is 0.44 eV from CCSD(T) for this value, so the main value is unsure. The spin–orbit shift, which is only rough for a transition metal's ions, is 0.34 eV for this value.", "ωB97M-V": 11.04, "PBE0-D3(BJ)": 11.26, "r²SCAN-D4": 11.53, "B2GP-PLYP-D3(BJ)": 11.46, "CCSD(T)": 11.49}, {"member": "e⁻ + IrH(CO)2 → Ir(CO)2⁺ + H + 2 e⁻", "note": "The triplet of Ir(CO)2⁺ lies too close to its singlet to be sure of its spin.", "ωB97M-V": 11.14, "PBE0-D3(BJ)": 11.21, "r²SCAN-D4": 11.41, "B2GP-PLYP-D3(BJ)": 11.29, "CCSD(T)": 11.28}, {"member": "e⁻ + IrH(CO)3 → Ir(CO)3⁺ + H + 2 e⁻", "ωB97M-V": 10.95, "PBE0-D3(BJ)": 11.01, "r²SCAN-D4": 11.2, "B2GP-PLYP-D3(BJ)": 11.05, "CCSD(T)": 11.0}, {"member": "e⁻ + IrH(CO)4 → Ir(CO)4⁺ + H + 2 e⁻", "ωB97M-V": 9.89, "PBE0-D3(BJ)": 9.99, "r²SCAN-D4": 10.23, "B2GP-PLYP-D3(BJ)": 9.95}], "agreement": {"margin": 0.05, "all methods": {"on_each_member's_sign": {"agree": 5, "disagree": 0}, "on_each_pair's_order": {"agree": 9, "disagree": 1}}, "PBE0-D3(BJ) against ωB97M-V": {"on_each_member's_sign": {"agree": 5, "disagree": 0}, "on_each_pair's_order": {"agree": 9, "disagree": 0, "too_close_to_tell": 1}, "mean_difference": 0.076, "mean_absolute_difference_as_percent_of_the_mean_size": 0.9, "mean_absolute_difference_in_changes_between_members_as_percent_of_their_mean_size": 14.8}, "r²SCAN-D4 against ωB97M-V": {"on_each_member's_sign": {"agree": 5, "disagree": 0}, "on_each_pair's_order": {"agree": 9, "disagree": 1}, "mean_difference": 0.286, "mean_absolute_difference_as_percent_of_the_mean_size": 2.6, "mean_absolute_difference_in_changes_between_members_as_percent_of_their_mean_size": 21.7}, "B2GP-PLYP-D3(BJ) against ωB97M-V": {"on_each_member's_sign": {"agree": 5, "disagree": 0}, "on_each_pair's_order": {"agree": 9, "disagree": 1}, "mean_difference": 0.12, "mean_absolute_difference_as_percent_of_the_mean_size": 1.6, "mean_absolute_difference_in_changes_between_members_as_percent_of_their_mean_size": 28.4}, "CCSD(T) against ωB97M-V": {"on_each_member's_sign": {"agree": 4, "disagree": 0}, "on_each_pair's_order": {"agree": 5, "disagree": 1}, "mean_difference": 0.12, "mean_absolute_difference_as_percent_of_the_mean_size": 1.8, "mean_absolute_difference_in_changes_between_members_as_percent_of_their_mean_size": 65.8}}}, {"quantity": "the threshold at 0 K of dissociative attachment, with the electron on what remains, in eV", "methods_and_checks": ["A threshold is the least energy that an electron has to bring for the parts at rest, with no barrier or resonance calculated, and a negative one means that the step gives out energy. Single points in PySCF, in a triple-zeta basis with diffuse functions (quadruple zeta for CCSD(T)), on ωB97X-D3(BJ) structures, with a shared spin–orbit shift and, unless the value is vertical, zero-point energy. A member may never have been made. Each ion has the lowest form that any start reached. Other isomers weren't searched for, and may lie lower. Thresholds of attachment aren't checked against measurements."], "members": [{"member": "e⁻ + IrH → Ir⁻ + H", "ωB97M-V": 1.63, "PBE0-D3(BJ)": 1.55, "r²SCAN-D4": 1.54, "B2GP-PLYP-D3(BJ)": 1.45, "CCSD(T)": 1.4}, {"member": "e⁻ + IrH(CO) → Ir(CO)⁻ + H", "note": "ωB97M-V is 0.37 eV from CCSD(T) for this value, so the main value is unsure.", "ωB97M-V": 1.74, "PBE0-D3(BJ)": 1.5, "r²SCAN-D4": 1.52, "B2GP-PLYP-D3(BJ)": 1.22, "CCSD(T)": 1.37}, {"member": "e⁻ + IrH(CO)2 → Ir(CO)2⁻ + H", "ωB97M-V": 1.04, "PBE0-D3(BJ)": 0.72, "r²SCAN-D4": 0.65, "B2GP-PLYP-D3(BJ)": 0.39, "CCSD(T)": 0.69}, {"member": "e⁻ + IrH(CO)3 → Ir(CO)3⁻ + H", "ωB97M-V": 0.98, "PBE0-D3(BJ)": 0.66, "r²SCAN-D4": 0.53, "B2GP-PLYP-D3(BJ)": 0.52, "CCSD(T)": 0.79}, {"member": "e⁻ + IrH(CO)4 → Ir(CO)4⁻ + H", "note": "ωB97M-V lies 0.31 eV outside the other functionals' range for this value, so the main value is unsure. In smaller compounds of transition metals where it did so, CCSD(T) usually lay towards the others.", "ωB97M-V": 0.41, "PBE0-D3(BJ)": 0.1, "r²SCAN-D4": -0.02, "B2GP-PLYP-D3(BJ)": -0.05}], "agreement": {"margin": 0.05, "all methods": {"on_each_member's_sign": {"agree": 4, "disagree": 0, "too_close_to_tell": 1}, "on_each_pair's_order": {"agree": 8, "disagree": 2}}, "PBE0-D3(BJ) against ωB97M-V": {"on_each_member's_sign": {"agree": 5, "disagree": 0}, "on_each_pair's_order": {"agree": 9, "disagree": 0, "too_close_to_tell": 1}, "mean_difference": -0.254, "mean_absolute_difference_as_percent_of_the_mean_size": 21.9, "mean_absolute_difference_in_changes_between_members_as_percent_of_their_mean_size": 16.9}, "r²SCAN-D4 against ωB97M-V": {"on_each_member's_sign": {"agree": 4, "disagree": 0, "too_close_to_tell": 1}, "on_each_pair's_order": {"agree": 9, "disagree": 0, "too_close_to_tell": 1}, "mean_difference": -0.316, "mean_absolute_difference_as_percent_of_the_mean_size": 27.2, "mean_absolute_difference_in_changes_between_members_as_percent_of_their_mean_size": 28.1}, "B2GP-PLYP-D3(BJ) against ωB97M-V": {"on_each_member's_sign": {"agree": 4, "disagree": 0, "too_close_to_tell": 1}, "on_each_pair's_order": {"agree": 8, "disagree": 2}, "mean_difference": -0.454, "mean_absolute_difference_as_percent_of_the_mean_size": 39.1, "mean_absolute_difference_in_changes_between_members_as_percent_of_their_mean_size": 30.2}, "CCSD(T) against ωB97M-V": {"on_each_member's_sign": {"agree": 4, "disagree": 0}, "on_each_pair's_order": {"agree": 4, "disagree": 1, "too_close_to_tell": 1}, "mean_difference": -0.285, "mean_absolute_difference_as_percent_of_the_mean_size": 21.2, "mean_absolute_difference_in_changes_between_members_as_percent_of_their_mean_size": 23.0}}}]}